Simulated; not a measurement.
{"formula": "Ca2LaGa6", "space_group": "P6/mmm", "property": "orbital make-up of the electronic states", "method": {"name": "r²SCAN, with Löwdin's projections of the states", "program": "our DFT code", "known_error": "In our tests on 61 crystals, our DFT code and VASP agreed within 0.05 eV on a centre and 1 point on a share nine times in ten, but another choice of orbitals often changes a share by 10 to 60% of itself, and typically moves a centre by 0.1 eV, or by 0.3 for an early metal's d and 0.7 for a metal's p."}, "notes": ["Our DFT code projects the states on free atoms' orbitals, made orthogonal by Löwdin's method, and our own script averages over energy, so counts and shares are approximate.", "A shell's centre is the mean energy of the middle 80% of its filled states, over all its element's atoms, and its marks are the means around their 10% and 90% points. Its count includes its share of the bonds, so a formally empty shell has one too.", "Energies are from the Fermi level, and states are counted down to −12 eV, or −17 for La 5d, Ga 4s and Ga 4p. A shell may have gaps between its marks, so its centre is a mean and needn't be a level. Weight in a distant band can pull a mark far out, and the centre too.", "Densities of states are of both spins, and are converged to about 5%, except beside narrow peaks and in dips. Those at the Fermi level are averaged over about 0.1 eV, so beside a steep edge they take in its tail.", "The rest of the states lies in shells that aren't named, such as most elements' outer s, or in no orbital, as between the atoms. Most metals' empty p shells aren't projected on, so their neighbours' counts and shares take in part of that weight.", "The empty d shell of Ca is projected on for the shares, and not for the counts.", "The d shells of Ca and La are wide enough to take in part of the neighbours' states, so their weight in the filled states and at the Fermi level can be too high.", "The f shell of La is empty in the free atom, so its count is mixed in from other states, and its weight in the filled states and at the Fermi level depends much on the projection."], "values": {"filled_shells": {"La 5d": {"electrons_per_atom": 2.0, "centre_eV": -1.97, "lower_mark_eV": -6.9, "upper_mark_eV": -0.3}, "La 4f": {"electrons_per_atom": 0.1, "centre_eV": -1.54, "lower_mark_eV": -4.8, "upper_mark_eV": -0.3}, "Ga 4s": {"electrons_per_atom": 1.0, "centre_eV": -6.75, "lower_mark_eV": -8.9, "upper_mark_eV": -3.1}, "Ga 4p": {"electrons_per_atom": 2.5, "centre_eV": -2.38, "lower_mark_eV": -6.8, "upper_mark_eV": -0.5}}, "states_at_the_fermi_level_per_eV_per_atom": 0.35, "mean_states_per_eV_per_atom_in_ranges_from_the_fermi_level": {"−1.5 to 0 eV": 0.58, "−0.3 to 0 eV": 0.37, "0 to 0.3 eV": 0.39, "0 to 1.5 eV": 0.34}, "shares_at_the_fermi_level_percent": {"Ga 4p": 51, "La 5d": 24, "Ca 3d": 19, "La 4f": 2, "Ga 4s": 1, "the rest": 3}, "states_at_the_fermi_level_per_eV_per_atom_of_its_element": {"Ca 3d": 0.31, "La 5d": 0.76, "La 4f": 0.049, "Ga 4s": 0.006, "Ga 4p": 0.27}}, "structure": {"cell": {"a": 7.357, "c": 4.475}, "sites": [["Ca", "2c", "1/3", "2/3", 0], ["La", "1a", 0, 0, 0], ["Ga", "6k", 0.334, 0, 0.5]], "relaxed_in": "r²SCAN", "starting_structure": "a calculated one from the Alexandria database"}, "ground_state": {"method": "r²SCAN", "program": "our DFT code", "energy_above_hull_meV_per_atom": 16, "magnetic_order": "none"}, "notes_on_the_results": {"notes": ["Within 1.5 eV of the Fermi level the density of states, per eV and atom and averaged over about 0.1 eV, is highest (0.71) at −0.90 eV. It stays above half of that from −2.68 to −0.18 eV, which reaches beyond those 1.5 eV. Within 1.5 eV of the Fermi level it is lowest (0.28) at +0.50 eV."]}, "run_times": {"this_property": ["Our DFT code, r²SCAN single point with density of states, 2 runs (9 atoms, 288 k-points, 1,815-point k-mesh for the density of states): 14 to 19 s each on 16 vCPUs (AMD EPYC).", "Of these, the runs added for the analysis of the shells (methods run: r²SCAN) used 5.1 vCPU-minutes.", "Of these, the runs added for the analysis of the Fermi level (methods run: r²SCAN) used 3.7 vCPU-minutes.", "A calculation may also rest on runs that weren't added for it."]}}